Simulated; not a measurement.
{"formula": "Pt3Ge4", "space_group": "C2/m", "property": "relaxed structure and formation energy", "method": {"name": "r²SCAN", "program": "our DFT code", "known_error": "On alloys and other crystals with few anions or none in our tests, it missed measured formation enthalpies by 0.05 eV per atom and volumes by 1.5% on average. Its competing phases and elements may have used any of our builds. Put on one zero, their energies agreed within 0.13 meV per atom in nine of ten, but about one magnetic run in fifty ended in another state."}, "notes": ["A learned potential took the relaxation's first steps, and DFT finished it. No distortion of lower symmetry was looked for, except any that an order of spins or orbitals brings, so the crystal may be unstable against one.", "The values with spin–orbit coupling rest on a further run, with no atom moved. All the others leave it out. In our tests on six compounds, our DFT code and VASP differed by 0.01 eV per atom on average in the coupling's effect on the formation energy.", "The hull is built from a list of measured and predicted phases of these elements, in the same method. Most of those were relaxed by a learned potential and then loosely by DFT, which in a few left the potential's cell as it was.", "In our tests the cohesive energies of 22 transition metals missed by 0.4 eV per atom on average, and a compound carries its elements' errors in proportion.", "The states at the Fermi level are averaged over about 0.1 eV.", "A label such as Pt1 counts that element's sites, in the structure's order.", "The formation energy is relative to fcc Pt and diamond Ge."], "caution": "Some of these results are doubtful; see the notes after them.", "structure": {"cell": {"a": 12.167, "b": 3.728, "c": 5.69, "beta": 107.56}, "sites": [["Pt", "2a", 0, 0, 0], ["Pt", "4i", 0.2463, 0, 0.3159], ["Ge", "4i", 0.1701, 0, 0.8537], ["Ge", "4i", 0.434, 0, 0.657]], "relaxed_in": "r²SCAN", "before_relaxation": {"source": "a calculated one from the Alexandria database", "space_group": "C2/m", "cell": {"a": 12.218, "b": 3.849, "c": 5.626, "beta": 107.26}, "sites": [["Pt", "2a", 0, 0, 0], ["Pt", "4i", 0.244, 0, 0.3153], ["Ge", "4i", 0.1697, 0, 0.8426], ["Ge", "4i", 0.4347, 0, 0.6611]]}}, "values": {"formation_energy_eV_per_atom": -0.354, "energy_above_hull_meV_per_atom": 72, "cohesive_energy_eV_per_atom": 5.01, "band_gap_eV": 0.0, "states_at_fermi_level_per_eV_per_atom": 0.29, "unenhanced_sommerfeld_coefficient_mJ_per_K2_per_mol_of_atoms": 0.69, "density_g_per_cm3": 11.82, "volume_Å3_per_atom": 17.57, "magnetic_order": "none", "formation_energy_with_spin_orbit_eV_per_atom": -0.333, "band_gap_with_spin_orbit_eV": 0.0, "states_at_fermi_level_with_spin_orbit_per_eV_per_atom": 0.3, "dimensions_of_bonding": 3, "is_polar": false, "nearest_neighbours_Å": {"Pt–Ge": 2.45}, "neighbours": {"Pt1": "6 Ge (2 at 2.45 and 4 at 2.64 Å) and 2 Pt at 2.99 Å", "Pt2": "6 Ge (2 at 2.46, 2 at 2.51 and 2 at 2.92 Å) and 3 Pt (2 at 2.79 and 1 at 2.99 Å)", "Ge1": "4 Pt (1 at 2.45, 2 at 2.46 and 1 at 2.51 Å) and 2 Ge at 2.84 Å", "Ge2": "5 Pt (1 at 2.51, 2 at 2.64 and 2 at 2.92 Å) and 1 Ge at 2.74 Å"}, "lowest_mixture_of_other_formulas": [{"formula": "Pt2Ge3", "space_group": "Pnma", "share_of_atoms": 0.714, "formation_energy_eV_per_atom": -0.408, "structure_is_from": "the Materials Project"}, {"formula": "PtGe", "space_group": "Pnma", "share_of_atoms": 0.286, "formation_energy_eV_per_atom": -0.471, "structure_is_from": "the Materials Project"}], "energy_above_that_mixture_meV_per_atom": 72}, "notes_on_the_results": {"notes": ["Another structure of this formula, one from Alexandria in space group R-3m, lies 18 meV per atom below the crystal. That structure has a formation energy of −0.372 eV per atom and 17.6 Å³ per atom, and is listed with 7 atoms in its primitive cell. On its own mesh of k-points, that structure's gap is zero in r²SCAN.", "No lower state came from starting with parallel spins."]}, "run_times": {"relaxation_and_ground_state": ["The learned potential PET-MAD, first guess at the structure, which DFT may not use (7 atoms): 12 s on 4 vCPUs (AMD EPYC).", "Our DFT code, r²SCAN single point, 4 runs (7 atoms): from 9 s (270 k-points, light settings) to 16 s (270 k-points, spin-polarised, light settings) on 4 vCPUs (AMD EPYC), summing to 53 s.", "Our DFT code, r²SCAN single point (7 atoms, 800 k-points): 10 s on 16 vCPUs (AMD EPYC).", "Our DFT code, r²SCAN relaxation, 2 runs (7 atoms): 14 s (336 k-points, 8 steps) and 21 s (800 k-points, 6 steps) on 16 vCPUs (AMD EPYC).", "Our DFT code, r²SCAN single point with band energies (7 atoms, 392 k-points, bands at 499 k-points): 13 s on 16 vCPUs (AMD EPYC).", "Our DFT code, r²SCAN single point with density of states (7 atoms, 225 k-points, 1,800-point k-mesh for the density of states): 10 s on 16 vCPUs (AMD EPYC).", "Our DFT code, r²SCAN+SOC single point with density of states (7 atoms, 225 k-points, 1,800-point k-mesh for the density of states): 47 s on 16 vCPUs (AMD EPYC).", "Together these used 35 vCPU-minutes."]}}